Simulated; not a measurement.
{"step": "Pt(CH2CCH2)* → Pt* + CH2CCH2*", "face": "Pt(111)", "about": "Part of a network of reactions for the thermal atomic layer deposition of Pt on itself. The slab was cut from the crystal at rev-vdW-DF2's lattice (a = 3.954 Å), and is 6.8 Å thick, with its lowest 50% of atoms held. In rev-vdW-DF2's tests of this slab with Cl, CO and an adatom, a finer k-mesh than the energies' moved an energy of adsorption by up to 0.02 eV (1.5%), a wider cell (where the site was the same) by 0.03 eV (1.7%), and more held layers by 0.04 eV (2.7%), where the percentages are of those energies' mean size.", "method": "Plane-wave PAW DFT in our DFT code. rev-vdW-DF2 made the structures and vibrations, from starts that learned potentials proposed, and r²SCAN+rVV10, optB88-vdW and RPBE are single points on those structures. optB88-vdW is close kin to rev-vdW-DF2, so their agreement shows little, and RPBE has no dispersion, so it binds large fragments too weakly. A star marks what is adsorbed. Each fragment is alone in its cell on a clean face, where a film that grows is crowded and rough. Energies are electronic, with no zero-point energy unless they say so. The slab is Pt76, with its lowest 38 atoms held, in a cell of 1.29 nm² by 25 Å, with a dipole correction. Its k-mesh is 2×2 shifted for structures and 3×3 shifted for energies, which are extrapolated from a Gaussian smearing of 0.2 eV. Each energy had a search for lower electronic states. rev-vdW-DF2's also tested for a magnet, and the other methods have spin only where it found one. Wavenumbers are with the slab held still, so by the reduced mass the stretch of a bond to one of its atoms is too low, by up to about half where that atom is much the lighter. Reactants and products are each at their lowest found, and apart, from runs that aren't among those timed here. Atoms count as bonded within 1.22 times the sum of their covalent radii plus 0.1 Å, and hollows of different stacking aren't told apart.", "search": "The learned potential PET-MAD began 32 scans, and refined the lowest, which it also tried at 24 other places. Another learned potential climbed from 32 copies of the lowest tops. DFT tried 2 of the lowest paths, and a lower one may exist. Moves between sites and conformers are taken to be faster than the step. One calculator jumped between all these structures, which is the likely cause of any warning on its trajectory's energy.", "known_errors": ["Against 15 barriers of small molecules on Ru, Rh, Ir and NiAl, derived from measurements (three are those of functionals that match molecular beams, one of them RPBE), the mean absolute error was 0.41 eV (46% of the mean size) in rev-vdW-DF2, 0.50 (55%) in r²SCAN+rVV10, 0.35 (39%) in optB88-vdW and 0.16 (18%) in RPBE. On average rev-vdW-DF2 put the 7 from the gas 0.56 eV (77%) too low, the 5 splittings on the surface 0.29 eV (31%) too low and the 3 recombinations 0.28 eV (22%) too high. In rev-vdW-DF2, 29 differences between them of over 0.2 eV (0.87 on average) were 58% off, and 86% had the right sign. So rev-vdW-DF2 missed our pass mark (0.2 eV and 25%, with differences under 50% off and 85% right in sign). RPBE met it. Trends between faces are barely tested. No measured case had a halogen, a precursor or a large ligand, or was on Mo or a silicide.", "In all 26 whole reactions that were checked against tabulated enthalpies (of metal halides, carbonyls and RuO₄), all four methods put the way from the gaseous precursor to the film too far uphill, by a mean 1.6 to 1.9 eV a molecule (47% to 57% of the mean size). Their spread doesn't show this error, and how it's shared among the steps is unknown.", "A random 162 steps were searched again on PET-MAD alone, about three times as hard and from another seed. In rev-vdW-DF2 its top was over 0.1 eV lower (about 14% of a typical barrier) in 24, and that much higher in 11. Only 10 of the lower ones were converged saddles that lead to the products, and those were at most 0.5 eV lower.", "As a test of the program alone, VASP made r²SCAN+rVV10 single points on the same structures for 1099 steps of smaller fragments without spin. Its barriers differed from our DFT code's by a mean 0.004 eV (0.6% of their mean size), and by at most 0.03."], "outcome": "The top is a saddle that was converged on DFT's forces, with a negative curvature along its mode. DFT relaxations from its two sides gave the structures before and after it. Those could stop at 0.05 eV/Å, so either may be a shelf and no true minimum.", "top_above_the_reactants_eV": {"rev-vdW-DF2": 0.65, "r²SCAN+rVV10": 0.63, "optB88-vdW": 0.68, "RPBE": 0.8, "range": "0.17 eV, 25% of their mean size (0.05 eV without RPBE)"}, "reaction_energy_eV": {"rev-vdW-DF2": 0.27, "r²SCAN+rVV10": 0.15, "optB88-vdW": 0.3, "RPBE": 0.38, "range": "0.23 eV, 84% of their mean size (0.15 eV without RPBE)", "signs": "agree"}, "rates": {"about": "By transition-state theory, at kT/h over the highest in free energy of the top and the two sides, with no tunnelling, diffusion or count of equivalent paths. Where two fragments meet, a constant is per site, and is to be multiplied by both coverages. The adsorbate's atoms vibrate harmonically on a rigid slab, with imaginary modes and those under 50 cm⁻¹ raised to that, which understates the entropy of what is loosely bound.", "°C": [200, 300, 400], "forward": {"rev-vdW-DF2_zero_point_change_to_the_top_eV": -0.01, "rev-vdW-DF2_prefactor_over_the_top_at_300_°C_per_s": "5.9e+12", "log10_rate_constant_per_s": {"rev-vdW-DF2": [5.9, 7.2, 8.0], "r²SCAN+rVV10": [6.1, 7.3, 8.1], "optB88-vdW": [5.7, 6.9, 7.8], "RPBE": [4.4, 5.9, 6.9], "range": [1.7, 1.4, 1.2], "range_without_RPBE": [0.4, 0.4, 0.3]}}, "backward": {"rev-vdW-DF2_zero_point_change_to_the_top_eV": -0.02, "rev-vdW-DF2_prefactor_over_the_top_at_300_°C_per_s": "4.6e+12", "log10_rate_constant_per_s": {"rev-vdW-DF2": [8.8, 9.5, 10.0], "r²SCAN+rVV10": [7.8, 8.6, 9.3], "optB88-vdW": [8.9, 9.6, 10.1], "RPBE": [8.4, 9.2, 9.7], "range": [1.1, 1.0, 0.8], "range_without_RPBE": [1.1, 1.0, 0.8]}}}, "in_rev-vdW-DF2": {"apart": {"Pt(CH2CCH2)*": "Pt to 3 Pt; C to 1 Pt (×2)", "Pt*": "Pt to 3 Pt", "CH2CCH2*": "C to 1 Pt (×2); C to 2 Pt"}, "along_the_path": {"before": {"eV_against_the_top_on_the_structures_mesh": -0.31, "parting_Pt1–C5_Å": 2.07, "bonded": "Pt to 3 Pt; C to 1 Pt (×3)"}, "top": {"eV_against_the_top_on_the_structures_mesh": 0.0, "parting_Pt1–C5_Å": 2.77, "bonded": "Pt to 3 Pt; C to 1 Pt (×3)"}, "after": {"eV_against_the_top_on_the_structures_mesh": -0.06, "parting_Pt1–C5_Å": 3.3, "bonded": "Pt to 3 Pt; C to 1 Pt (×2); C to 3 Pt"}}, "at_the_top": {"bonds_to_the_slab_Å": {"Pt1–Pt(s)": [2.59, 2.59, 2.6], "C2–Pt(s)": [2.13], "C5–Pt(s)": [2.02], "C6–Pt(s)": [2.13]}, "own_bonds_Å": {"C2–H3": 1.1, "C2–H4": 1.1, "C2–C5": 1.45, "C5–C6": 1.45, "C6–H7": 1.1, "C6–H8": 1.1}, "bader_charge_e": -0.04, "bader_charges_e": {"Pt1": -0.04, "C2": -0.06, "H3": 0.05, "H4": 0.06, "C5": -0.11, "C6": -0.06, "H7": 0.06, "H8": 0.05}, "work_function_eV": {"clean": 5.95, "with_it": 5.13}, "d_band_centre_of_the_bonded_atoms_when_clean_eV": -2.18, "largest_move_of_a_slab_atom_Å": 0.19, "wavenumbers_cm-1": "29 72 77 131 159 249 330 395 453 539 712 742 924 927 968 980 1118 1236 1397 1408 2959 2962 3036 3037", "structure_Å": "Pt1 0.00 0.00 1.96; C2 -3.02 1.96 2.13; H3 -3.46 2.66 2.85; H4 -3.30 0.92 2.31; C5 -1.64 2.22 1.75; C6 -1.00 3.47 2.12; H7 0.08 3.44 2.30; H8 -1.55 4.09 2.84; Pt(s) -0.69 -1.58 0.03; Pt(s) -1.02 1.39 0.02; Pt(s) 1.71 0.21 0.03; Pt(s) -3.63 2.43 0.15; Pt(s) -1.27 4.20 0.14"}}, "doubts": ["Some of these results are doubtful; see the notes after them."], "notes_on_the_results": {"doubts": ["On a rigid slab the saddle has no imaginary mode, so its lowest one is left out of the rates."]}, "run_times": ["a search for a fragment's poses with the learned potential PET-MAD (84 atoms): 425 s on 16 vCPUs (AMD EPYC).", "a search for a step's saddles with the learned potential PET-MAD (84 atoms): 1,183 s on 16 vCPUs (AMD EPYC).", "rev-vdW-DF2 search for a saddle and its ends in our DFT code, with the learned potential PET-MAD choosing the steps (84 atoms): 930 s on 16 vCPUs (Intel Xeon).", "rev-vdW-DF2 relaxation of a slab in our DFT code (76 atoms): 85 s on 16 vCPUs (Intel Xeon).", "rev-vdW-DF2 single point on a slab in our DFT code, with a search for lower electronic states, 3 runs (76 to 84 atoms): 26 to 1,154 s each on 16 vCPUs (AMD EPYC, Intel Xeon).", "r²SCAN+rVV10 single point on a slab in our DFT code, with a search for lower electronic states, 2 runs (76 to 84 atoms): 201 to 263 s each on 16 vCPUs (AMD EPYC).", "optB88-vdW single point on a slab in our DFT code, with a search for lower electronic states, 2 runs (76 to 84 atoms): 106 to 217 s each on 16 vCPUs (AMD EPYC, Intel Xeon).", "RPBE single point on a slab in our DFT code, with a search for lower electronic states, 2 runs (76 to 84 atoms): 88 to 187 s each on 16 vCPUs (Intel Xeon).", "searches for saddles and their ends with a learned potential, and not DFT (84 atoms): 11 s on one shared H100.", "rev-vdW-DF2 force constants of an adsorbate by finite differences in our DFT code, 2 runs (84 atoms): 676 to 704 s each on 16 vCPUs (Intel Xeon)."]}